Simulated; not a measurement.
{"formula": "CsBiMgTe3", "space_group": "P2_1/m", "property": "refractive index and optical absorption", "method": {"name": "r²SCAN with spin–orbit coupling, by independent particles, with the shift that would give HSE06's gap without the coupling, and without excitons, local fields or phonons", "program": "dft", "known_error": "In our tests it missed 15 measured gaps of compounds of Tl, Pb or Bi by 0.4 eV on average, mostly too low, and eight refractive indices were 4% too high."}, "notes": ["Each transition is smeared by 0.1 eV, which limits how well an onset is placed.", "The remaining notes are on the crystal's structure and ground state.", "Without spin–orbit coupling, the gap in r²SCAN+rVV10 of a compound of Pb, Bi or Po can be far wider than the real one, as it is in PbTe and Bi₂Te₃.", "With spin–orbit coupling a gap in r²SCAN+rVV10 is usually too narrow, so it needn't be nearer the real one than the gap without."], "caution": "Some of these results are doubtful; see the notes after them.", "values": {"refractive_index_at_long_wavelengths": 2.99, "electronic_permittivity": 8.95, "refractive_index_at_589_nm": 3.09, "refractive_index_at_589_nm_by_polarisation": {"along b": 2.66, "at 15° from a": 3.16, "at 35° from c": 3.44}, "birefringence_at_long_wavelengths": 0.506, "birefringence_at_589_nm": 0.782, "abbe_number": null, "onset_of_direct_absorption_at_1_per_μm_eV": 1.43, "onset_above_band_gap_eV": 0.16, "onset_of_direct_absorption_at_10_per_μm_eV": 1.64, "direct_absorption_at_589_nm_per_μm": 15, "efficiency_of_an_ideal_solar_cell_0.5_μm_thick_by_direct_absorption_percent": 28.3}, "structure": {"cell": {"a": 10.203, "b": 4.57, "c": 10.89, "beta": 109.55}, "sites": [["Cs", "2e", 0.214, 0.25, 0.2498], ["Bi", "2e", 0.6702, 0.25, 0.1234], ["Mg", "2e", 0.0856, 0.25, 0.6136], ["Te", "2e", 0.1171, 0.25, 0.877], ["Te", "2e", 0.5282, 0.25, 0.8373], ["Te", "2e", 0.7981, 0.25, 0.4602]], "relaxed_in": "r²SCAN+rVV10", "starting_structure": "a calculated one from the Alexandria database"}, "ground_state": {"method": "r²SCAN+rVV10", "program": "dft", "energy_above_hull_meV_per_atom": 13, "magnetic_order": "none"}, "notes_on_the_results": {"notes": ["Every transition is moved up by 0.27 eV, which without the coupling would make the least direct gap 2.24 eV, as in HSE06. The coupling narrows r²SCAN's least direct gap by 0.80 eV, to 1.17 eV, which the shift makes 1.43 eV. It narrows r²SCAN's band gap by 0.70 eV, and the same change turns the 1.98 eV in HSE06 into 1.28 eV.", "Some polarisation reaches 1 per μm at 1.43 eV, and at 1.60 eV all of them do, a spread of 0.17 eV. The first polarisation lies along b and the last at 4° from c, 90° apart.", "Up to 8 eV, the mean ε₂, smoothed by 0.1 eV, has peaks of 7.0 at 1.8 eV, 11 at 2.8 eV and 9.6 at 4.1 eV.", "Light of 589 nm lies above the direct gap, so the index there is the real part of a complex one, which we haven't tested and which can change fast with the wavelength. The mean index rises by 0.4717 from 656 to 486 nm, for an Abbe number of 4.5, which doesn't count, since the crystal absorbs at or near those wavelengths.", "Sunlight (AM1.5G) offers 36.5 mA/cm² above the band gap of 1.28 eV, of which a film 500 nm thick on a mirror, with no reflection at its front, absorbs 31.5 by direct transitions. With only the radiative loss of a perfect absorber with that gap, a film's efficiency would be 28.3%.", "Without the coupling, by the same functional and shift, absorption would reach 1 per μm at 2.24 eV, which is 0.26 eV above its band gap of 1.98 eV; the spread between polarisations would be 0.35 eV; the index at 589 nm would be 3.51; a film's efficiency would be 15.3%."]}, "run_times": {"this_property": ["r²SCAN single point, 2 runs (12 atoms): 10 s (24 k-points) and 23 s (80 k-points) on 4 vCPUs (Intel Xeon).", "r²SCAN single point with band energies, 2 runs (12 atoms, 24 k-points): 8 s (bands at 39 k-points) and 10 s (bands at 58 k-points) on 16 vCPUs (Intel Xeon).", "r²SCAN single point with band energies (12 atoms, 24 k-points, bands at 15 k-points): 13 s on 4 vCPUs (Intel Xeon).", "HSE06 single point with band energies (12 atoms, 30 k-points, bands at 8 k-points): 28 s on 32 vCPUs (Intel Xeon).", "r²SCAN+SOC single point with band energies (12 atoms, 24 k-points, with a search for the band edges over many further k-points): 43 s on 16 vCPUs (Intel Xeon).", "r²SCAN+SOC single point with independent-particle optics (12 atoms, 70 k-points, 560-point k-mesh for the optics, 324 bands): 16 min on 16 vCPUs (Intel Xeon).", "r²SCAN single point with independent-particle optics (12 atoms, 70 k-points, 560-point k-mesh for the optics, 162 bands): 93 s on 16 vCPUs (Intel Xeon).", "r²SCAN single point with independent-particle optics (12 atoms, 36 k-points, 18-point k-mesh for the optics, 162 bands, k·p interpolation between the k-points): 1.7 min on 4 vCPUs (Intel Xeon).", "Together these used 5.3 vCPU-hours."]}}